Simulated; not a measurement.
{"series": "Defects on Zn's site in ZnO, at a charge of −1, as scatterers of heat", "what_changes": "the guest", "about": "These values are gathered from the members' own records, and the series may have further members that aren't given here. A pair of members is compared in the methods that have both. The methods disagree on it if two put it in opposite orders, each by more than any stated margin, and it's otherwise too close to tell if one is within that margin. Signs are counted likewise. A percentage is null where the mean size is within the margin. Agreement between methods doesn't show that they're right.", "quantities": [{"quantity": "the thermal resistivity that 1e20 defects per cm³ add at 300 K, in m K/kW", "methods_and_checks": ["Each value is from VASP's force constants in that method, our T-matrix for one defect, and phono3py's Boltzmann equation, with our own sum over the three lowest branches. HSE06 and PBEsol take part of their force constants from r²SCAN, so the three aren't independent. Scattering by free carriers is left out, and for dopants that give them the measured added resistivity is typically four times r²SCAN's. For other impurities r²SCAN's is typically off by a factor of 1.6, either way. Both missed our pass mark of 1.5. Defects nearly always lower the conductivity, so the tally of signs says little here."], "members": [{"member": "Li", "r²SCAN": 5.25, "HSE06": 4.56, "PBEsol": 5.19}, {"member": "Na", "r²SCAN": 4.89, "HSE06": 4.09, "PBEsol": 4.85}, {"member": "K", "r²SCAN": 13.7, "HSE06": 11.5, "PBEsol": 13.5}, {"member": "Ag", "note": "It's rough in r²SCAN and PBEsol, for a reason that its own record gives.", "r²SCAN": 17.9, "HSE06": 15.7, "PBEsol": 18.9}, {"member": "Pt", "note": "In r²SCAN the guest has moved 0.8 Å off the site of the Zn that it replaces, so it isn't a plain substitution.", "r²SCAN": 29.6, "HSE06": 26.2, "PBEsol": 31.4}, {"member": "Au", "note": "In r²SCAN the guest has moved 0.7 Å off the site of the Zn that it replaces, so it isn't a plain substitution.", "r²SCAN": 24.5, "HSE06": 22.1, "PBEsol": 25.0}], "agreement": {"all methods": {"on_each_member's_sign": {"agree": 6, "disagree": 0}, "on_each_pair's_order": {"agree": 15, "disagree": 0}}, "HSE06 against r²SCAN": {"on_each_member's_sign": {"agree": 6, "disagree": 0}, "on_each_pair's_order": {"agree": 15, "disagree": 0}, "mean_difference": -1.95, "mean_absolute_difference_as_percent_of_the_mean_size": 12.2, "mean_absolute_difference_in_changes_between_members_as_percent_of_their_mean_size": 9.9}, "PBEsol against r²SCAN": {"on_each_member's_sign": {"agree": 6, "disagree": 0}, "on_each_pair's_order": {"agree": 15, "disagree": 0}, "mean_difference": 0.5, "mean_absolute_difference_as_percent_of_the_mean_size": 3.8, "mean_absolute_difference_in_changes_between_members_as_percent_of_their_mean_size": 7.4}}}, {"quantity": "the fall in the conductivity, as a mean over directions, at 300 K with 1e20 defects per cm³, in per cent", "methods_and_checks": ["Each value is from VASP's force constants in that method, our T-matrix for one defect, and phono3py's Boltzmann equation, with our own sum over the three lowest branches. HSE06 and PBEsol take part of their force constants from r²SCAN, so the three aren't independent. Scattering by free carriers is left out, and for dopants that give them the measured added resistivity is typically four times r²SCAN's. For other impurities r²SCAN's is typically off by a factor of 1.6, either way. Both missed our pass mark of 1.5. Defects nearly always lower the conductivity, so the tally of signs says little here."], "members": [{"member": "Li", "r²SCAN": 19.3, "HSE06": 19.0, "PBEsol": 18.6}, {"member": "Na", "r²SCAN": 18.2, "HSE06": 17.4, "PBEsol": 17.6}, {"member": "K", "r²SCAN": 38.4, "HSE06": 37.2, "PBEsol": 37.3}, {"member": "Ag", "note": "It's rough in r²SCAN and PBEsol, for a reason that its own record gives.", "r²SCAN": 44.9, "HSE06": 44.7, "PBEsol": 45.4}, {"member": "Pt", "note": "In r²SCAN the guest has moved 0.8 Å off the site of the Zn that it replaces, so it isn't a plain substitution.", "r²SCAN": 57.5, "HSE06": 57.5, "PBEsol": 58.0}, {"member": "Au", "note": "In r²SCAN the guest has moved 0.7 Å off the site of the Zn that it replaces, so it isn't a plain substitution.", "r²SCAN": 52.8, "HSE06": 53.3, "PBEsol": 52.4}], "agreement": {"margin": 1.0, "all methods": {"on_each_member's_sign": {"agree": 6, "disagree": 0}, "on_each_pair's_order": {"agree": 14, "disagree": 0, "too_close_to_tell": 1}}, "HSE06 against r²SCAN": {"on_each_member's_sign": {"agree": 6, "disagree": 0}, "on_each_pair's_order": {"agree": 15, "disagree": 0}, "mean_difference": -0.333, "mean_absolute_difference_as_percent_of_the_mean_size": 1.3, "mean_absolute_difference_in_changes_between_members_as_percent_of_their_mean_size": 3.6}, "PBEsol against r²SCAN": {"on_each_member's_sign": {"agree": 6, "disagree": 0}, "on_each_pair's_order": {"agree": 14, "disagree": 0, "too_close_to_tell": 1}, "mean_difference": -0.3, "mean_absolute_difference_as_percent_of_the_mean_size": 1.6, "mean_absolute_difference_in_changes_between_members_as_percent_of_their_mean_size": 3.9}}}, {"quantity": "the guest's mean stiffness against being moved alone, as a change in per cent from that of the atom that it replaces", "methods_and_checks": ["Each value is from VASP's force constants in that method, our T-matrix for one defect, and phono3py's Boltzmann equation, with our own sum over the three lowest branches. HSE06 and PBEsol take part of their force constants from r²SCAN, so the three aren't independent. Scattering by free carriers is left out, and for dopants that give them the measured added resistivity is typically four times r²SCAN's. For other impurities r²SCAN's is typically off by a factor of 1.6, either way. Both missed our pass mark of 1.5."], "members": [{"member": "Li", "r²SCAN": -57.0, "HSE06": -61.0, "PBEsol": -57.0}, {"member": "Na", "r²SCAN": -40.0, "HSE06": -42.0, "PBEsol": -41.0}, {"member": "K", "r²SCAN": -36.0, "HSE06": -36.0, "PBEsol": -36.0}, {"member": "Ag", "note": "It's rough in r²SCAN and PBEsol, for a reason that its own record gives.", "r²SCAN": -61.0, "HSE06": -61.0, "PBEsol": -63.0}, {"member": "Pt", "note": "In r²SCAN the guest has moved 0.8 Å off the site of the Zn that it replaces, so it isn't a plain substitution.", "r²SCAN": 7.0, "HSE06": 11.0, "PBEsol": 14.0}, {"member": "Au", "note": "In r²SCAN the guest has moved 0.7 Å off the site of the Zn that it replaces, so it isn't a plain substitution.", "r²SCAN": 1.0, "HSE06": 1.0, "PBEsol": 11.0}], "agreement": {"margin": 2.0, "all methods": {"on_each_member's_sign": {"agree": 5, "disagree": 0, "too_close_to_tell": 1}, "on_each_pair's_order": {"agree": 14, "disagree": 0, "too_close_to_tell": 1}}, "HSE06 against r²SCAN": {"on_each_member's_sign": {"agree": 5, "disagree": 0, "too_close_to_tell": 1}, "on_each_pair's_order": {"agree": 14, "disagree": 0, "too_close_to_tell": 1}, "mean_difference": -0.333, "mean_absolute_difference_as_percent_of_the_mean_size": 5.0, "mean_absolute_difference_in_changes_between_members_as_percent_of_their_mean_size": 8.9}, "PBEsol against r²SCAN": {"on_each_member's_sign": {"agree": 5, "disagree": 0, "too_close_to_tell": 1}, "on_each_pair's_order": {"agree": 15, "disagree": 0}, "mean_difference": 2.33, "mean_absolute_difference_as_percent_of_the_mean_size": 9.9, "mean_absolute_difference_in_changes_between_members_as_percent_of_their_mean_size": 16.2}}}]}